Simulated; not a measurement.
{"formula": "Sc2V3Si4", "space_group": "P4_12_12", "property": "orbital make-up of the electronic states", "method": {"name": "r²SCAN, with Löwdin's projections of the states", "program": "our DFT code", "known_error": "In our tests on 61 crystals, our DFT code and VASP agreed within 0.05 eV on a centre and 1 point on a share nine times in ten, but another choice of orbitals often changes a share by 10 to 60% of itself, and typically moves a centre by 0.1 eV, or by 0.3 for an early metal's d and 0.7 for a metal's p."}, "notes": ["Our DFT code projects the states on free atoms' orbitals, made orthogonal by Löwdin's method, and our own script averages over energy, so counts and shares are approximate.", "A shell's centre is the mean energy of the middle 80% of its filled states, over all its element's atoms, and its marks are the means around their 10% and 90% points. Its count includes its share of the bonds, so a formally empty shell has one too.", "Energies are from the Fermi level, and states are counted down to −17 eV. A shell may have gaps between its marks, so its centre is a mean and needn't be a level. Weight in a distant band can pull a mark far out, and the centre too.", "Densities of states are of both spins, and are converged to about 5%, except beside narrow peaks and in dips. Those at the Fermi level are averaged over about 0.1 eV, so beside a steep edge they take in its tail.", "The rest of the states lies in shells that aren't named, such as most elements' outer s, or in no orbital, as between the atoms. Most metals' empty p shells aren't projected on, so their neighbours' counts and shares take in part of that weight.", "The d shell of Sc is wide enough to take in part of the neighbours' states, so its weight in the filled states and at the Fermi level can be too high."], "caution": "The crystal's structure or ground state is in some doubt; see the notes after the results.", "structure": {"cell": {"a": 6.605, "c": 12.228}, "sites": [["Sc", "8b", 0.0021, 0.3376, 0.2196], ["V", "4a", 0.1689, 0.1689, 0], ["V", "8b", 0.0084, 0.8433, 0.1236], ["Si", "8b", 0.0408, 0.294, 0.8141], ["Si", "8b", 0.1297, 0.7965, 0.9303]], "relaxed_in": "r²SCAN", "starting_structure": "a calculated one from the Materials Project"}, "values": {"filled_shells": {"Sc 3d": {"electrons_per_atom": 2.1, "centre_eV": -2.1, "lower_mark_eV": -6.4, "upper_mark_eV": -0.4}, "V 3d": {"electrons_per_atom": 4.1, "centre_eV": -1.71, "lower_mark_eV": -4.5, "upper_mark_eV": -0.4}, "Si 3p": {"electrons_per_atom": 3.1, "centre_eV": -3.27, "lower_mark_eV": -6.4, "upper_mark_eV": -1.5}}, "states_at_the_fermi_level_per_eV_per_atom": 0.42, "mean_states_per_eV_per_atom_in_ranges_from_the_fermi_level": {"−1.5 to 0 eV": 0.73, "−0.3 to 0 eV": 0.51, "0 to 0.3 eV": 0.37, "0 to 1.5 eV": 0.61}, "shares_at_the_fermi_level_percent": {"V 3d": 66, "Sc 3d": 21, "Si 3p": 8, "the rest": 6}, "states_at_the_fermi_level_per_eV_per_atom_of_its_element": {"Sc 3d": 0.39, "V 3d": 0.83, "Si 3p": 0.075}}, "ground_state": {"method": "r²SCAN", "program": "our DFT code", "energy_above_hull_meV_per_atom": 0, "magnetic_order": "ferrimagnetic", "kind_of_order_is_decided_in_this_method": false}, "notes_on_the_results": {"notes": ["Within 1.5 eV of the Fermi level the density of states, per eV and atom and averaged over about 0.1 eV, is highest (1.02) at the upper end of that range. Within 1.5 eV of the Fermi level it is lowest (0.26) at +0.30 eV.", "The remaining notes are on the crystal's structure and ground state.", "The magnetic order is undecided, since the lowest states are too close to rank with confidence. DFT often gives a metal weak moments that the real one lacks, so this one's may not be real."]}, "run_times": {"this_property": ["Our DFT code, r²SCAN single point with density of states (36 atoms, 108 k-points, 600-point k-mesh for the density of states, spin-polarised): 5.2 min on 16 vCPUs (AMD EPYC)."]}}